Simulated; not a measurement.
{"formula": "La3SiN3Se2", "space_group": "R-3", "property": "spin–orbit splittings at the band edges", "method": {"name": "r²SCAN with spin–orbit coupling", "program": "dft", "known_error": "In our tests on 11 semiconductors with no atom heavier than tellurium, r²SCAN's split-off energies were typically 5% under the measured ones (in Carrier and Wei, arXiv:cond-mat/0403409), while its gaps are usually too narrow, and its spin splittings have had only one test against measurement (Sakano et al., arXiv:1205.3005)."}, "notes": ["The bands, and so the gap, were made self-consistent with spin–orbit coupling, with no atom moved.", "The crystal has an inversion, which with time reversal keeps every level twofold, so no band's spins are split.", "Coordinates of k are in the reciprocal axes of the conventional cell.", "The remaining notes are on the crystal's structure and ground state.", "The gap in r²SCAN is typically 20 to 30% too narrow, by our tests."], "values": {"r²SCAN_gap_without_the_coupling_eV": 2.53, "r²SCAN_gap_with_the_coupling_eV": 2.51, "valence_top_at": "near k = (0.37, −0.04, 0.04)", "conduction_bottom_at": "Γ", "valence_spin_splitting_meV": 0, "valence_spin_splitting_coefficient_α_eV_Å": 0, "conduction_spin_splitting_meV": 0, "conduction_spin_splitting_coefficient_α_eV_Å": 0}, "structure": {"cell": {"a": 19.208, "c": 10.622}, "sites": [["La", "18f", 0.0139, 0.1473, 0.1169], ["La", "18f", 0.0206, 0.2526, 0.8089], ["La", "18f", 0.0829, 0.8553, 0.5189], ["Si", "18f", 0.0076, 0.0932, 0.7026], ["N", "18f", 0.0073, 0.0914, 0.3292], ["N", "18f", 0.0094, 0.1188, 0.8648], ["N", "18f", 0.0191, 0.1784, 0.6278], ["Se", "18f", 0.042, 0.542, 0.6651], ["Se", "18f", 0.0406, 0.2887, 0.3079]], "relaxed_in": "r²SCAN", "starting_structure": "a guess, made by putting other elements into another crystal's structure, and relaxing or resizing it with learned potentials"}, "ground_state": {"method": "r²SCAN", "program": "dft", "energy_above_hull_meV_per_atom": 0, "magnetic_order": "none"}, "notes_on_the_results": {"notes": ["Without the coupling, neither edge is a threefold level that lies clear of the other bands, so no split-off energy is given."]}, "run_times": {"this_property": ["r²SCAN+SOC single point with band energies (54 atoms, 3×3×3 k-mesh, with a search for the band edges over many further k-points): 3.7 min on 16 vCPUs (Intel Xeon)."]}}